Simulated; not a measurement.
{"formula": "RbCdMnCl5", "space_group": "C2/c", "property": "Bader charges", "method": {"name": "r²SCAN+U+rVV10 (U = 1.7 eV on Mn), with Bader's analysis of the density", "program": "our DFT code", "known_error": "In our tests on over 100 crystals, our DFT code's and VASP's mean charges of an element differed by 0.01 e in the median, and by about 0.3 e at most, in perchlorates, where our DFT code's match a calculation with all the electrons."}, "notes": ["Sites are numbered by element in the order of the structure's list, and are given only where an element's atoms differ by 0.05 e or more.", "A Bader charge is not an oxidation state: in a salt it's usually smaller, and in an alloy it also counts how the atoms share the space.", "Our own script averages the atoms' charges, and gives any maximum of the density on a bond between two like atoms of a non-metal or metalloid to those atoms.", "The remaining notes are on the crystal's structure and ground state.", "In our tests on five chlorides and bromides, the gap in r²SCAN with a U was up to 1.5 eV too narrow.", "r²SCAN+U+rVV10 can choose the wrong magnetic order, or give one to a crystal that really has none."], "values": {"mean_charges_e": {"Rb": 0.88, "Cd": 1.24, "Mn": 1.42, "Cl": -0.71}, "charges_of_unlike_sites_e": {"Cl1": -0.64, "Cl2": -0.72, "Cl3": -0.73}, "mean_basin_volumes_Å3": {"Rb": 27.9, "Cd": 16.1, "Mn": 14.3, "Cl": 33.4}}, "structure": {"cell": {"a": 8.716, "b": 11.975, "c": 9.292, "beta": 111.07}, "sites": [["Rb", "4e", 0, 0.3485, 0.25], ["Cd", "4a", 0, 0, 0], ["Mn", "4e", 0, 0.6856, 0.25], ["Cl", "4e", 0, 0.0794, 0.25], ["Cl", "8f", 0.1154, 0.2022, 0.606], ["Cl", "8f", 0.1864, 0.4281, 0.9466]], "relaxed_in": "r²SCAN+U+rVV10 (U = 1.7 eV on Mn)", "starting_structure": "a calculated one from the Alexandria database"}, "ground_state": {"method": "r²SCAN+U+rVV10", "program": "our DFT code", "energy_above_hull_meV_per_atom": 52, "magnetic_order": "antiferromagnetic"}, "run_times": {"this_property": ["Our DFT code, r²SCAN+U+rVV10 single point with Bader charges (32 atoms, 48 k-points, spin-polarised): 91 s on 16 vCPUs (Intel Xeon)."]}}